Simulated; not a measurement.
{"material": "amorphous Ga₂₈Sb₁₂Se₆₀", "nominal_atomic_percent": {"Ga": 28.0, "Sb": 12.0, "Se": 60.0}, "how_its_cells_were_made": "A learned potential (a NEP) cooled 6 melts of about 100 atoms (starting temperature 1200 K) at 0.7 K/ps, under 0.3 GPa, and another, PET-MAD, annealed them. VASP, in r²SCAN+rVV10 without spin, then relaxed each glass's atoms and volume at 0 K. The melts were cooled under a load, which was chosen to bring six trial glasses near their measured densities. So fast a quench leaves more disorder than a real glass has, and the composition may really crystallise or unmix.", "cell": "Number 1 of 6. One cell's values scatter about the glass's.", "atoms_in_the_cell": {"Ga": 28, "Sb": 12, "Se": 60}, "structure": {"method": "A learned potential's quench, last relaxed in r²SCAN+rVV10 by our DFT code.", "cubic_cell_side_angstrom": 14.031, "positions_angstrom": {"Ga": [[8.92, 11.49, 10.68], [11.99, 9.54, 12.03], [2.34, 7.86, 5.39], [11.17, 13.19, 4.03], [13.15, 0.83, 6.95], [10.67, 2.94, 3.31], [11.52, 8.96, 1.02], [6.87, 4.39, 13.2], [11.84, 9.84, 4.62], [8.85, 3.88, 10.02], [9.9, 2.48, 13.96], [12.5, 11.96, 9.58], [10.57, 2.74, 6.75], [6.25, 7.45, 13.06], [3.79, 13.21, 8.16], [7.09, 2.83, 2.5], [3.43, 10.0, 7.39], [8.68, 8.03, 10.06], [8.69, 10.96, 2.93], [1.93, 6.98, 9.88], [1.43, 1.21, 12.0], [5.78, 5.79, 9.66], [6.04, 12.05, 5.6], [14.02, 11.15, 6.16], [1.8, 2.08, 0.96], [5.94, 8.93, 4.65], [3.22, 4.5, 12.33], [0.7, 7.41, 13.28]], "Sb": [[3.98, 4.32, 3.51], [5.75, 1.37, 6.54], [11.6, 0.33, 0.55], [10.37, 0.59, 10.1], [1.1, 3.94, 6.62], [4.41, 10.87, 13.0], [6.56, 13.8, 11.68], [1.05, 12.53, 0.53], [13.56, 4.09, 10.81], [13.96, 5.9, 2.52], [8.88, 6.62, 2.39], [8.79, 6.5, 7.01]], "Se": [[5.62, 12.97, 13.93], [8.48, 2.73, 7.93], [7.55, 13.53, 6.6], [6.28, 5.89, 7.36], [10.42, 2.94, 11.65], [0.95, 4.99, 12.97], [2.17, 10.37, 5.32], [8.98, 8.92, 7.91], [2.71, 10.61, 0.92], [11.85, 7.91, 3.15], [5.72, 9.2, 0.47], [11.31, 4.32, 5.14], [3.46, 2.23, 13.14], [10.67, 4.28, 1.31], [3.48, 5.04, 9.98], [1.51, 3.64, 2.76], [4.82, 5.52, 13.85], [9.56, 13.2, 2.18], [9.82, 11.09, 5.01], [1.46, 7.68, 1.52], [3.05, 11.34, 9.28], [12.24, 2.48, 8.49], [6.57, 11.61, 10.27], [9.5, 9.45, 11.83], [2.19, 8.44, 11.74], [0.13, 12.86, 7.9], [13.83, 6.13, 9.26], [6.61, 3.78, 10.86], [8.33, 6.27, 13.52], [9.9, 5.98, 9.64], [6.91, 5.11, 3.16], [12.67, 9.33, 6.76], [10.92, 0.31, 6.17], [3.6, 4.08, 6.12], [13.8, 1.95, 13.65], [3.07, 7.65, 7.75], [10.22, 12.04, 8.74], [0.77, 1.69, 5.48], [2.44, 0.09, 2.02], [13.36, 9.88, 10.18], [7.44, 2.24, 0.14], [4.96, 1.92, 3.14], [4.63, 1.17, 8.97], [8.16, 8.0, 4.63], [1.32, 2.4, 9.96], [3.98, 13.44, 5.75], [12.23, 7.37, 13.18], [1.74, 12.89, 12.08], [9.06, 9.29, 1.21], [5.8, 9.97, 6.86], [12.4, 1.2, 2.86], [12.29, 10.93, 13.98], [12.51, 13.73, 11.21], [13.22, 11.79, 3.86], [0.44, 6.33, 5.1], [9.13, 13.36, 12.26], [6.25, 7.93, 10.66], [4.15, 7.6, 3.87], [6.25, 11.1, 3.35], [8.66, 1.77, 3.89]]}}, "density": {"method": "The volume that VASP's r²SCAN+rVV10 gave after the learned potential's quench.", "known_error": "It was about 4% under the measured density in 32 chalcogenide glasses and films.", "g_per_cm3": 4.9}, "thermal_conductivity": {"method": "Calculated by the harmonic theory of Allen and Feldman, in r²SCAN+rVV10 without spin, by our plane-wave PAW DFT code. That relaxed the cell's atoms again at its volume, to 0.003 eV/Å, and found its force constants by perturbation theory, at 420 eV and Γ. They were interpolated to 4×4×4 wavevectors. The long-ranged forces of the Born charges are left out in this cell, where the filled and empty levels at that k-point, which may be a defect's, lie within 0.5 eV, and the levels there are smeared by 0.05 eV. A mode's diffusivity sums its couplings to the others by the heat flux, and we gave that sum's delta function a Gaussian's standard deviation of 0.42 meV, which is four spacings of the lower half of the modes. The modes have Bose–Einstein statistics, and the structure is frozen at every temperature. Anharmonicity, the long free paths of sound waves, any electrons' heat and a film's interfaces are left out.", "known_error": "It usually reads low, and it failed its check on changes. For about 35 chalcogenide glasses and films at room temperature, it gave a median of about 0.75 of the measured value, and 0.6 to 1.15 for eight in ten. Most bulk selenides read about 0.7, as did Ge₂Sb₂Te₅, the best-measured film, while one laboratory's films and two Te-rich glasses mostly read high. It followed the changes among bulk Ge–Ga–Se glasses, but among like tellurides it did worse than assuming none. Other temperatures are unchecked, and many such glasses soften or crystallise below 600 K.", "at_300_k_w_per_m_k": 0.185, "along_x_y_and_z_at_300_k_w_per_m_k": [0.186, 0.189, 0.179], "by_temperature_w_per_m_k": {"100 K": 0.162, "150 K": 0.175, "200 K": 0.18, "250 K": 0.183, "300 K": 0.185, "400 K": 0.186, "500 K": 0.187, "600 K": 0.188}}, "run_times": ["r²SCAN+rVV10 relaxation, perturbation theory and Allen–Feldman sums in our DFT code (100 atoms): 3,131 s on 16 vCPUs (AMD EPYC)."]}